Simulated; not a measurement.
{"formula": "Mg3ZrPd12", "space_group": "P4/mmm", "property": "optical response and colour of a metal", "method": {"name": "r²SCAN", "program": "dft", "known_error": "In our tests on 21 metals, its reflectance near 633 nm missed the measured one by 4 percentage points in the median, but by 19 to 28 in copper, TiN and AuAl₂, and in an earlier test by 38 in VN."}, "notes": ["The spectrum is that of independent particles, without local fields or spin–orbit coupling. The free electrons' damping isn't calculated, but taken as 0.1 eV. The transitions between bands are smeared by 0.1 eV, and their lifetimes, which would smooth peaks and dips, are left out.", "A reflectance is a flat surface's at normal incidence, and the colour is that of its mirror reflection in daylight. They and ε are means over polarisations. The film is free-standing and has that mean ε, and the sunlight is AM1.5G. The sphere is far smaller than the wavelength, and a value for a range is a mean over photon energy.", "The lowest plasmon is taken as the first energy at which ε₁ rises through zero with an ε₂ under 2, or under 5 if that zero is sharp."], "structure": {"cell": {"a": 3.97, "c": 15.648}, "sites": [["Mg", "1a", 0, 0, 0], ["Mg", "2g", 0, 0, 0.2466], ["Zr", "1b", 0, 0, 0.5], ["Pd", "1c", 0.5, 0.5, 0], ["Pd", "1d", 0.5, 0.5, 0.5], ["Pd", "2h", 0.5, 0.5, 0.248], ["Pd", "4i", 0, 0.5, 0.1236], ["Pd", "4i", 0, 0.5, 0.3734]], "relaxed_in": "r²SCAN", "starting_structure": "a calculated one from the Alexandria database"}, "values": {"unscreened_plasma_energy_of_free_electrons_eV": 4.17, "least_unscreened_plasma_energy_over_polarisations_eV": 3.35, "polarisation_of_plasmon_and_onset": "across c", "lowest_plasmon_eV": null, "interband_onset_eV": null, "reflectance_percent": {"450 nm": 60, "550 nm": 61, "633 nm": 56, "650 nm": 56}, "permittivity_at_633_nm": {"ε1": 2.1, "ε2": 26}, "interband_ε2": {"0.5 eV": 101, "0.75 eV": 46, "1 eV": 23, "1.25 eV": 17, "1.5 eV": 17, "2 eV": 26, "3 eV": 11, "5 eV": 5.7}, "colour_CIELAB": {"L*": 82, "a*": -3, "b*": 0, "C*": 3}, "sunlight_absorbed_by_an_opaque_piece_percent": 38, "daylight_through_a_10_nm_film_percent": 18, "width_of_hyperbolic_range_eV": 0.0, "absorption_of_a_small_sphere_in_water_um2_per_um3": {"400 to 700 nm": 15, "700 to 1350 nm": 6.4}, "mean_interband_ε2_from_800_to_2500_nm": 34}, "ground_state": {"method": "r²SCAN", "program": "dft", "energy_above_hull_meV_per_atom": 12, "magnetic_order": "none"}, "notes_on_the_results": {"notes": ["The free electrons' plasma energy is 4.17 eV (4.5 across c and 3.3 along c). The plasmon is given for light polarised across c, where the crystal conducts best. That polarisation's ε₁ first rises through zero at 1.45 eV, but with an ε₂ of 16 that is too damped to count as a plasmon. That polarisation has no plasmon up to 24 eV.", "Up to 8 eV, the mean ε₂ of the transitions between bands has a local peak of 26 at 2.0 eV. For light polarised across c, the ε₂ of the transitions between bands is already over 1 at 0.3 eV, the lowest energy that is looked at, so no onset is given.", "At 633 nm, by axis, ε is 3.4 + 25i across c and −0.50 + 28i along c. Depending on the polarisation, it reflects 55% across c and 59% along c, a contrast of 4 points.", "Between 0.5 and 5 eV, a small sphere of it in water absorbs with its most prominent peak at 1.41 eV, where its cross-section for each volume is 9.1 μm² per μm³ and ε is −1.6 + 16i for the polarisation that absorbs most. By 5 eV that cross-section has risen further, to 93. The sphere's plasmon needs ε₁ near −3.5 and a small ε₂.", "From 1.95 eV to 2.10 eV, ε₁ is negative for one polarisation and positive for another, and that is the widest of several such stretches. But to count as hyperbolic it has to be larger in size than ε₂ in both, and no such range is 0.05 eV wide. Within that stretch it comes nearest at 2.02 eV, where ε is 2.2 + 26i across c and −2.1 + 26i along c."]}, "run_times": {"this_property": ["r²SCAN single point with independent-particle optics (16 atoms, 256 k-points, 128-point k-mesh for the optics, 272 bands, k·p interpolation between the k-points): 4.5 min on 4 vCPUs (AMD EPYC)."]}}